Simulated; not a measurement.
{"material": "Im-3m Ta(100) on Pm-3n Nb₃Sn(100)", "family": "joints between two conductors", "design": {"substrate": "Nb3Sn", "film": "Ta", "fit": 1}, "method": "One abrupt interface between two stoichiometric slabs in vacuum, at 0 K, with the film strained to the substrate. Indices are on the axes of each space group's standard setting. Each crystal was relaxed beforehand in r²SCAN+rVV10 in VASP. The learned potential PET-MAD ranked its faces and endings, and with D3 chose the arrangement, and but for magnetic metals and some other magnets set the film's thinning and inner displacements and each slab's far face, which DFT holds as they are. r²SCAN+rVV10 in our DFT code (PAW, 480 eV, dipole correction) relaxed up to 6 Å on each side of the interface, and the same atoms of each slab alone, for up to three pairs of endings. The values are those of the pair with the highest work of separation less the cost of its two cuts, which is the potential's less what the bare slabs gain in DFT.", "check_against_measurements": {"summary": "The works were compared with published values for 30 pairs. The 6 pairs of solid elements, whose values rest on estimated surface energies, were 0.27 J/m² off (root mean square), but the 24 of a metal on a carbide, nitride or boride, mostly measured as liquid drops and then raised by 28% (the median by which the solid metals' calculated surface energies exceed their liquids' measured surface tensions), were 1.3 J/m² too high on average, and their differences hardly beat predicting none (1.15 against 1.26 J/m²). The work functions of 41 faces, nearly all of elements, were 0.31 eV off, and 0.11 eV too low on average. Works between other compounds, and the distance, are unchecked. About a fifth of the library was added after this comparison: most of its magnets, ordered alloys and semimetals, every crystal of over 24 atoms, and those with Pr, Nd or a noble gas.", "properties": {"work of separation": {"bar": "missed, with an error in a change of 1.18 J/m², against a bar of 0.45 and 1.44 for predicting no change", "least_change_taken_as_resolved": "1.45 J/m²"}, "contact potential": {"bar": "missed, with an error in a change of 0.41 eV, against a bar of 0.30 and 0.82 for predicting no change", "least_change_taken_as_resolved": "0.45 eV"}}}, "warnings": ["Nothing tests how far the two crystals would react in time, or whether this interface could be grown. Other faces, endings or oxygen contents can give very different values."], "substrate": {"formula": "Nb3Sn", "space_group": "Pm-3n", "lattice_lengths_A": [5.291, 5.291, 5.291], "face": "(100)", "cells_in_the_ending": 1, "outer_planes_before_relaxing": "Nb, Nb₂Sn at 1.3 Å, Nb at 2.6 Å", "on_the_relaxed_bare_face": "each element's outermost atom lies at a depth of 0.0 Å for Nb and 1.0 Å for Sn", "bare_work_function_eV": 3.68}, "film": {"formula": "Ta", "space_group": "Im-3m", "lattice_lengths_A": [3.294, 3.294, 3.294], "face": "(100)", "cells_in_the_ending": 1, "outer_planes_before_relaxing": "Ta, Ta at 1.6 Å", "note": "The lattice lengths are the unstrained crystal's, and the bare levels the strained film's.", "bare_work_function_eV": 3.83}, "fit": "5 cells of Ta(100) on 2 of Nb₃Sn(100), with [012] along [011], in 56.0 Å² and 75 atoms; the film is strained by +1.6% and +1.6% in the plane and −2.1% along its normal", "values": {"work_of_separation_J_per_m2": 4.11, "shortest_distance_across_A": 2.63, "contact_potential_eV": 0.15}, "standard_errors": {}, "definitions": {"work_of_separation_J_per_m2": "The energy to part the interface into two relaxed slabs, with the film still strained.", "shortest_distance_across_A": "The shortest distance between an atom of the substrate and one of the film.", "contact_potential_eV": "The film's work function less the substrate's, on the bare faces that join."}, "search": ["the learned potential PET-MAD, with D3's dispersion, relaxed 32 placings of 2 pairs of endings, and has a work of separation of 4.54 J/m² for this one", "Nb₃Sn ends, before relaxing and in one cell of its face, in Nb, Nb₂Sn at 1.3 Å, Nb at 2.6 Å"], "other_endings": ["in the same DFT with Nb₃Sn ending in Nb₂Sn, Nb at 1.3 Å, Nb₂Sn at 2.6 Å, which ranks 0.61 J/m² behind: contact potential −0.43 eV and work of separation 3.51 J/m², with a bare work function of 4.26 eV for Nb₃Sn and Ta–Nb nearest across (its joined cell's furthest atom, of Ta, moved 1.22 Å; less sure, for a rearranged joined cell)"], "bonding": "shortest distance across 2.63 Å (Ta–Nb, the film's atom first); contacts within 1.17 times their covalent radii and 0.7 Å of both atoms' shortest: Ta–Nb 32.1 per nm² at 2.63–3.29 Å, Ta–Sn 8.9 per nm² at 2.92–3.18 Å", "structure": {"cell_A": [[5.291, 5.291, 0.0], [-5.291, 5.291, 0.0], [0.0, 0.0, 35.84]], "symbols": "Nb Nb Sn Nb Nb Nb Sn Nb Nb Nb Sn Nb Nb Nb Sn Nb Nb Nb Sn Nb Nb Nb Sn Nb Nb Nb Sn Nb Nb Nb Sn Nb Nb Nb Sn Nb Nb Nb Sn Nb Ta Ta Ta Ta Ta Ta Ta Ta Ta Ta Ta Ta Ta Ta Ta Ta Ta Ta Ta Ta Ta Ta Ta Ta Ta Ta Ta Ta Ta Ta Ta Ta Ta Ta Ta", "substrate_atoms": 40, "positions_from_the_learned_potential_A": [[-4.05, 5.28, 6.82], [-1.25, 5.28, 6.83], [-2.65, 7.93, 6.52], [-0.0, 2.64, 7.85], [-2.65, 6.61, 9.22], [2.64, 3.97, 9.22], [0.0, 10.58, 9.37], [-0.0, 2.64, 10.57], [-3.97, 5.29, 11.91], [-1.32, 5.29, 11.91], [2.65, 2.65, 11.91], [0.01, 2.7, 13.25], [-2.62, 6.58, 14.46], [2.62, 4.0, 14.46], [-0.0, 0.0, 14.41], [-0.08, 2.65, 15.9], [-3.87, 5.22, 16.85], [-1.27, 5.48, 17.61], [2.64, 2.64, 16.95], [0.34, 1.68, 18.42], [1.24, 5.28, 6.82], [4.04, 5.28, 6.83], [2.64, 7.93, 6.52], [-0.0, 7.93, 7.85], [2.64, 6.61, 9.22], [-2.65, 3.97, 9.22], [0.0, 5.29, 9.37], [-0.0, 7.93, 10.57], [1.32, 5.29, 11.91], [3.97, 5.29, 11.91], [2.65, 7.94, 11.91], [-0.01, 7.89, 13.25], [2.6, 6.66, 14.64], [-2.61, 3.92, 14.65], [0.0, 5.29, 14.71], [0.06, 7.94, 15.9], [1.26, 5.09, 17.63], [3.85, 5.36, 16.85], [2.64, 7.93, 17.69], [-0.36, 8.89, 18.43], [3.69, 5.82, 29.32], [-0.54, 9.0, 27.92], [3.7, 5.82, 26.27], [-0.53, 9.0, 24.63], [3.69, 5.82, 23.03], [-0.53, 8.98, 21.41], [3.54, 5.81, 19.83], [-3.71, 4.76, 29.32], [2.64, 7.94, 27.92], [-3.71, 4.76, 26.27], [2.64, 7.94, 24.63], [-3.71, 4.77, 23.03], [2.64, 7.94, 21.46], [-3.56, 4.77, 19.83], [2.63, 2.65, 29.32], [-1.6, 5.82, 27.92], [2.64, 2.65, 26.27], [-1.59, 5.82, 24.63], [2.64, 2.65, 23.03], [-1.59, 5.82, 21.4], [2.63, 2.64, 19.86], [0.52, 6.88, 29.32], [1.58, 4.76, 27.92], [0.52, 6.88, 26.27], [1.58, 4.77, 24.63], [0.52, 6.87, 23.04], [1.57, 4.76, 21.4], [0.57, 6.82, 19.82], [-0.54, 3.7, 29.32], [0.52, 1.59, 27.92], [-0.53, 3.71, 26.27], [0.52, 1.59, 24.63], [-0.53, 3.71, 23.04], [0.51, 1.6, 21.41], [-0.59, 3.76, 19.82]], "relaxed_positions_A": [[-4.05, 5.28, 6.82], [-1.25, 5.28, 6.83], [-2.65, 7.93, 6.52], [-0.0, 2.64, 7.85], [-2.65, 6.61, 9.22], [2.64, 3.97, 9.22], [0.0, 10.58, 9.37], [-0.0, 2.64, 10.57], [-3.97, 5.29, 11.91], [-1.32, 5.29, 11.91], [2.65, 2.65, 11.91], [0.01, 2.68, 13.27], [-2.65, 6.59, 14.47], [2.66, 3.99, 14.47], [0.0, -0.0, 14.43], [-0.08, 2.65, 15.91], [-3.87, 5.23, 16.91], [-1.24, 5.47, 17.59], [2.64, 2.64, 16.97], [0.32, 1.73, 18.43], [1.24, 5.28, 6.82], [4.04, 5.28, 6.83], [2.64, 7.93, 6.52], [-0.0, 7.93, 7.85], [2.64, 6.61, 9.22], [-2.65, 3.97, 9.22], [0.0, 5.29, 9.37], [-0.0, 7.93, 10.57], [1.32, 5.29, 11.91], [3.97, 5.29, 11.91], [2.65, 7.94, 11.91], [-0.01, 7.9, 13.27], [2.63, 6.65, 14.63], [-2.62, 3.93, 14.64], [0.0, 5.29, 14.68], [0.07, 7.93, 15.91], [1.25, 5.08, 17.64], [3.86, 5.36, 16.89], [2.63, 7.93, 17.69], [-0.35, 8.86, 18.43], [3.69, 5.82, 29.32], [-0.55, 9.0, 27.92], [3.69, 5.83, 26.27], [-0.54, 9.0, 24.63], [3.68, 5.83, 23.01], [-0.54, 9.01, 21.43], [3.5, 5.81, 19.85], [-3.72, 4.77, 29.32], [2.63, 7.94, 27.92], [-3.72, 4.77, 26.27], [2.63, 7.94, 24.63], [-3.7, 4.76, 23.01], [2.63, 7.94, 21.43], [-3.53, 4.77, 19.85], [2.63, 2.65, 29.32], [-1.6, 5.82, 27.92], [2.63, 2.65, 26.27], [-1.6, 5.83, 24.63], [2.63, 2.65, 23.05], [-1.59, 5.82, 21.42], [2.63, 2.64, 19.89], [0.51, 6.88, 29.32], [1.57, 4.77, 27.92], [0.52, 6.88, 26.27], [1.58, 4.77, 24.63], [0.51, 6.89, 23.02], [1.56, 4.77, 21.42], [0.57, 6.84, 19.84], [-0.55, 3.71, 29.32], [0.51, 1.59, 27.92], [-0.54, 3.71, 26.27], [0.52, 1.59, 24.63], [-0.54, 3.71, 23.02], [0.52, 1.58, 21.43], [-0.6, 3.75, 19.84]], "largest_force_eV_per_A": 0.076}, "run_times": ["structure search with the learned potential PET-MAD and D3 (75 atoms): 139 s on 16 vCPUs (Intel Xeon).", "r²SCAN+rVV10 relaxation of a slab in our DFT code, 5 runs (35 to 75 atoms): 34 to 174 s each on 16 vCPUs (AMD EPYC, Intel Xeon).", "r²SCAN+rVV10 single point of a slab in our DFT code, 5 runs (35 to 75 atoms): 20 to 187 s each on 16 vCPUs (AMD EPYC, Intel Xeon)."]}